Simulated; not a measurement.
{"formula": "SrPd5In7", "space_group": "Imm2", "property": "electric field gradients and quadrupole couplings", "method": {"name": "r²SCAN", "program": "our DFT code", "known_error": "In our tests on 74 crystals, 83 quadrupole couplings of various elements lay typically 10% from the measured ones, and within 25% four times in five, though small ones can be far off."}, "notes": ["The gradients are for atoms at rest. Vzz is the tensor's principal value of largest size. A coupling is the size of eQVzz/h, for the isotope's tabulated quadrupole moment Q (Stone, IAEA, INDC(NDS)-0833, 2021). A site's number counts its element's sites in the structure's order.", "Spin–orbit coupling is left out, which can move the gradients at and beside In. In our tests it moved some heavy elements' by next to nothing, and Bi's in Bi₂Se₃ by over half."], "caution": "Some of these results are doubtful; see the notes after them.", "values": {"sites": {"Sr": {"Vzz_1e21_V_per_m2": 1.81, "asymmetry": 0.86, "isotope": "87Sr", "quadrupole_coupling_size_MHz": 13.4, "highest_NQR_line_MHz": 2.09}, "Pd1": {"Vzz_1e21_V_per_m2": -5.7, "asymmetry": 0.51, "isotope": "105Pd", "quadrupole_coupling_size_MHz": 91.0, "highest_NQR_line_MHz": 26.1}, "Pd2": {"Vzz_1e21_V_per_m2": -4.26, "asymmetry": 0.83, "isotope": "105Pd", "quadrupole_coupling_size_MHz": 67.9, "highest_NQR_line_MHz": 18.5}, "In1": {"Vzz_1e21_V_per_m2": 10.0, "asymmetry": 0.46, "Vzz_axis": "along a", "isotope": "115In", "quadrupole_coupling_size_MHz": 187, "highest_NQR_line_MHz": 30.7}, "In2": {"Vzz_1e21_V_per_m2": -6.48, "asymmetry": 0.69, "Vzz_axis": "along c (along its bonds to In and Sr)", "isotope": "115In", "quadrupole_coupling_size_MHz": 121, "highest_NQR_line_MHz": 19.4}, "In3": {"Vzz_1e21_V_per_m2": 13.7, "asymmetry": 0.69, "Vzz_axis": "along c", "isotope": "115In", "quadrupole_coupling_size_MHz": 255, "highest_NQR_line_MHz": 40.9}, "In4": {"Vzz_1e21_V_per_m2": -11.5, "asymmetry": 0.86, "Vzz_axis": "along c", "isotope": "115In", "quadrupole_coupling_size_MHz": 215, "highest_NQR_line_MHz": 33.6}, "In5": {"Vzz_1e21_V_per_m2": 10.5, "asymmetry": 0.61, "Vzz_axis": "along a", "isotope": "115In", "quadrupole_coupling_size_MHz": 195, "highest_NQR_line_MHz": 31.6}}}, "structure": {"cell": {"a": 5.744, "b": 9.719, "c": 9.419}, "sites": [["Sr", "2a", 0, 0, 0], ["Pd", "2b", 0, 0.5, 0.2706], ["Pd", "8e", 0.2463, 0.2609, 0.7478], ["In", "2a", 0, 0, 0.3539], ["In", "2a", 0, 0, 0.6626], ["In", "2b", 0, 0.5, 0.7356], ["In", "4d", 0, 0.3013, 0.4862], ["In", "4d", 0, 0.3433, 0.0188]], "relaxed_in": "r²SCAN", "starting_structure": "a calculated one from the Alexandria database"}, "ground_state": {"method": "r²SCAN", "program": "our DFT code", "energy_above_hull_meV_per_atom": 64, "magnetic_order": "none"}, "notes_on_the_results": {"notes": ["By Löwdin's projections, In3's p orbital along the axis of Vzz holds 0.63 electrons, and the two across it 0.77 each on average; In4's p orbital along the axis of Vzz holds 0.79 electrons, and the two across it 0.66 each on average; In5's p orbital along the axis of Vzz holds 0.57 electrons, and the two across it 0.73 each on average. These counts move charge from anions to cations, so they compare only between sites with like neighbours, and to about 0.03 electron. In our tests an imbalance of under 0.2 electron followed the gradient poorly.", "The gradient at Pd1 and Pd2 is what is left of large parts that cancel. In our repeats of gradients over 0.3 × 10²¹ V/m² that passed our other checks, our DFT code's and VASP's sizes differed by over a quarter at 3 of 36 sites of Pd and 12 of 55 of Pt.", "At Sr, Pd1 and Pd2, a coarser mesh of k-points may change the gradient by up to a quarter, or by 0.04 × 10²¹ V/m² where it is small.", "Where the asymmetry is near 1, Vzz's sign and axis say little."]}, "run_times": {"this_property": ["Our DFT code, r²SCAN single point with electric field gradients, 2 runs (13 atoms): 23 s (360 k-points) and 65 s (768 k-points) on 16 vCPUs (Intel Xeon).", "Our DFT code, r²SCAN single point (13 atoms, 360 k-points): 37 s on 16 vCPUs (Intel Xeon).", "Together these used 33 vCPU-minutes."]}}